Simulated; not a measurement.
{"what": "The passage of one Ni atom through monolayer 1H-TaS₂ with O in place of one S of the upper face.", "series": ["Metals through monolayer 1H-TaS₂ with O in place of one S of the upper face (the metal changes)", "Ni through openings in monolayer 1H-TaS₂ (the opening changes)", "Ni through sheets with O in place of one chalcogen of the upper face (the sheet changes)"], "method": "Plane-wave PAW DFT in our DFT code, with a smooth cutoff about 540 eV, Gaussian smearing of 0.1 eV, a dipole correction and a search for lower electronic states at each minimum and top. Structures, and every value that names no other method, are from rev-vdW-DF2 on a shifted 2×2 k-mesh, at its own lattice constant. The values of r²SCAN+rVV10, RPBE are single points at those structures, and not their own minima or saddles. RPBE has no dispersion. In our tests r²SCAN+rVV10 made cells of this sheet magnetic with no guest, which is probably false and makes that method's values noisy. Each value under energies includes the change that rev-vdW-DF2 gave on a shifted 4×4 k-mesh. The periodic cell is neutral, with one guest, and the sheet free-standing, with no substrate, metal film or field. Energies are static, with no zero-point or thermal terms, and with collinear spin and no spin–orbit coupling.", "search": "The learned potential PET-MAD-S 1.6 proposed the structures: it dropped the atom on up to ten spots of each face (or of one, where they're alike) and put it at 16 random places in the sheet, all within 2.5 Å of the defect's middle, and relaxed 14 ways through, of which 3 had their minima relaxed in DFT. The minima and tops given here were then relaxed in rev-vdW-DF2, with every atom free and the cell fixed, the tops by a climbing elastic band. The atom was also dropped into the widest channel in rev-vdW-DF2 itself. The path is the lowest over all those hops, which may be joined through copies by symmetry. Hops that looked far lower than the highest weren't climbed. No path was tried on which the atom stays behind in place of one of the sheet's, so a lower route may exist.", "lab_check": "The barriers are unchecked, as we found no measured one for a metal's passage through a known opening. Against related measurements, mostly on supported sheets or bulk crystals, r²SCAN+rVV10 missed two of our marks. Taking a top under the free atom's energy plus 0.3 eV as passable, it gave 4 of 5 reported outcomes (3 of them inferred with DFT's help), but not the only one that was blocked, Au at bilayer silica. For K on graphene it gave a binding 46% (0.46 eV) stronger, and a height just over 7% lower, than those on graphite, against marks of 25% and 7%. It met our marks on 6 bond lengths in graphene's holes (1.2% off on average; 4 are EXAFS fits of N-doped carbon powders) and on adatoms' sites and magnetism (5 of 6 right, but not Co's site).", "known_errors": "The search can miss a lower path or minimum. A second one, with other random starts and twice the effort, moved 5 of 58 random cases' barriers by over 0.1 eV: one down by 0.4 eV (53%), and four up by 8 to 14%. Another learned potential led DFT to a barrier over 0.1 eV lower in 2 of 27 (by 4 to 5%), and to such a deeper minimum in 1 of 28 (by 7% of its binding). Cells about twice as large moved 10 barriers by 0.05 eV on average (1.5% of their mean, but 45% of the smallest), and their binding energies by up to 7%, though the cases that depend most on the k-mesh weren't among them. In 4 cases VASP, on the same structures, differed by up to 0.02 eV in the barrier (at most 8%) and up to 0.13 eV in the binding energy (29% of that one).", "definitions": "A minimum counts if the guest has pulled none of the sheet's atoms from its place and lies within 3.3 Å of the defect's axis, or else only where no other was found. A landing is the lowest such one that an atom dropped from that side relaxed into, which can lie within the sheet, or at which the proposed paths stopped at over 2.1 Å from the middle on that side, if the way from there has the same top. A barrier is the path's top over that landing, so it leaves out the energy to get away again afterwards. The binding energy is the free atom's and the empty sheet's, less that of the deepest minimum that counts, which needn't lie on the path. A height is over the sheet's middle plane, as that lies about the atom. The solid metal is fcc Ni.", "empty_sheet": {"cell": "Ta16O1S31", "unstrained_lattice_constant_A": 3.325, "faces_are_alike": false, "widest_straight_channel_radius_to_the_nuclei_A": 1.86, "cell_moment_muB": {"rev-vdW-DF2": 0.0, "r²SCAN+rVV10": 0.16, "RPBE": 0.0}, "work_function_of_the_upper_face_eV": 6.12, "about": "This is the lowest form that was found from starts near the plain cut. One whose atoms have hopped to other sites could be lower.", "largest_move_as_the_opening_relaxed_A": 0.2}, "free_atom_moment_muB": {"rev-vdW-DF2": 2.0, "r²SCAN+rVV10": 2.0, "RPBE": 2.0}, "energies": {"barrier_from_above_eV": {"rev-vdW-DF2": 1.99, "r²SCAN+rVV10": 2.17, "RPBE": 1.88}, "barrier_from_below_eV": {"rev-vdW-DF2": 2.47, "r²SCAN+rVV10": 2.66, "RPBE": 2.39}, "binding_energy_eV": {"rev-vdW-DF2": 4.46, "r²SCAN+rVV10": 4.27, "RPBE": 3.65}, "top_over_the_free_atom_eV": {"rev-vdW-DF2": -2.0, "r²SCAN+rVV10": -1.62, "RPBE": -1.27}, "deepest_minimum_over_the_solid_metal_eV": {"rev-vdW-DF2": 0.41}, "top_over_the_solid_metal_eV": {"rev-vdW-DF2": 2.88}, "deepest_minimum_over_an_adatom_on_the_perfect_sheet_eV": {"rev-vdW-DF2": -0.16, "r²SCAN+rVV10": -0.28, "RPBE": -0.2}, "top_over_an_adatom_on_the_perfect_sheet_eV": {"rev-vdW-DF2": 2.31, "r²SCAN+rVV10": 2.38, "RPBE": 2.18}}, "agreement": {"barrier_from_above": "The 3 functionals span 0.29 eV (15% of rev-vdW-DF2's value), and agree on the sign.", "binding_energy": "The 3 functionals span 0.81 eV (18% of rev-vdW-DF2's value), and agree on the sign.", "top_over_the_free_atom": "The 3 functionals span 0.73 eV (36% of rev-vdW-DF2's value), and agree on the sign."}, "rates": {"about": "log₁₀ of the passages a second of an atom at the upper landing, by Arrhenius's law with an assumed, and not calculated, attempt frequency of 10¹³ per second. It leaves out getting away on the far side, and the atom's leaving by easier ways.", "at_100_C": {"rev-vdW-DF2": -13.9, "r²SCAN+rVV10": -16.3, "RPBE": -12.4, "spread_in_decades": 3.9}, "at_400_C": {"rev-vdW-DF2": -1.9, "r²SCAN+rVV10": -3.2, "RPBE": -1.1, "spread_in_decades": 2.2}}, "landing_from_above": {"height_A": 1.8, "nearest_neighbours_A": {"O": [1.93], "S": [2.13, 2.13], "Ta": [2.61, 2.63, 2.79]}, "guest_hirshfeld_moment_muB": 0.0, "guest_bader_charge_e": 0.33, "largest_move_of_a_sheet_atom_A": 0.17, "cell_moment_muB": {"rev-vdW-DF2": 0.0, "r²SCAN+rVV10": 3.33, "RPBE": 1.59}, "work_function_of_the_upper_face_eV": 5.88}, "landing_from_below": {"height_A": -1.78, "nearest_neighbours_A": {"S": [2.1, 2.12, 2.13], "Ta": [2.65, 2.67, 2.68]}, "guest_hirshfeld_moment_muB": 0.0, "guest_bader_charge_e": 0.16, "largest_move_of_a_sheet_atom_A": 0.24, "cell_moment_muB": {"rev-vdW-DF2": 0.0, "r²SCAN+rVV10": 3.15, "RPBE": 0.0}, "work_function_of_the_upper_face_eV": 6.04}, "top_of_the_path": {"height_A": 0.41, "nearest_neighbours_A": {"S": [2.16, 2.18, 2.22], "Ta": [2.48, 2.54, 2.78, 3.01]}, "guest_hirshfeld_moment_muB": 0.0, "guest_bader_charge_e": 0.05, "sheet_bonds_opened": ["O–Ta from 2.10 to 3.64 Å", "S–Ta from 2.48 to 3.72 Å", "S–Ta from 2.47 to 4.35 Å"], "largest_move_of_a_sheet_atom_A": 1.31, "cell_moment_muB": {"rev-vdW-DF2": 0.0, "r²SCAN+rVV10": 1.26, "RPBE": 0.0}, "work_function_of_the_upper_face_eV": 5.85, "energy_of_bending_the_sheet_alone_eV": 3.51}, "path": {"about": "From above to below, in rev-vdW-DF2, without the finer mesh. Energies count from the landing from above, and the images' include the smearing's entropy.", "steps": [{"minimum_eV": 0.0, "height_A": 1.8, "nearest_neighbours_A": {"O": [1.93], "S": [2.13, 2.13], "Ta": [2.61, 2.63, 2.79]}}, {"hop": "not climbed, as it looked far lower than the highest"}, {"minimum_eV": -0.09, "height_A": 2.58, "nearest_neighbours_A": {"S": [2.18, 2.18, 2.18], "Ta": [2.64]}}, {"hop": "climbed", "top_eV": 2.0, "images_height_A": [2.58, 1.59, 0.97, 0.41, -0.28, -0.95, -1.24, -1.61, -1.78], "images_eV": [-0.08, 0.61, 1.03, 2.02, 1.93, 0.83, 0.44, 0.11, -0.48], "images_cell_moment_muB": [0, 0, 0, 0, 0, 0, 0, 0, 0]}, {"minimum_eV": -0.48, "height_A": -1.78, "nearest_neighbours_A": {"S": [2.1, 2.12, 2.13], "Ta": [2.65, 2.67, 2.68]}}], "crosses_this_far_from_the_axis_A": 2.3, "higher_paths_tops_eV": [2.21, 2.21]}, "structures": {"about": "Cartesian positions in Å, from rev-vdW-DF2, of the guest and of 24 of the sheet's atoms about its way.", "cell": [[13.302, 0.0, 0.0], [-6.651, 11.52, 0.0], [0.0, 0.0, 17.0]], "empty": ["Ta -1.56 0.92 -0.04", "O 0.02 -0.03 0.97", "S 0.00 0.00 -1.77", "Ta -3.33 3.86 0.03", "S -1.64 2.83 1.54", "S -1.69 2.88 -1.56", "Ta -0.03 -1.82 -0.04", "S 1.62 -2.82 1.55", "S 1.64 -2.88 -1.55", "Ta 1.55 0.95 -0.03", "S 3.25 0.01 1.54", "S 3.32 0.02 -1.54", "Ta 0.03 3.80 -0.02", "S 1.65 2.83 1.56", "S 1.69 2.87 -1.58", "S 0.00 5.75 1.53", "S -0.01 5.76 -1.55", "Ta 3.33 -1.94 -0.01", "Ta 5.00 0.95 0.03", "Ta 3.31 3.86 0.02", "S -3.26 0.00 1.53", "S -3.33 0.02 -1.54", "S -1.62 -2.84 1.56", "S -1.64 -2.90 -1.58"], "landing_from_above": ["Ni 0.00 1.70 1.81", "Ta -1.65 0.86 -0.05", "O -0.01 -0.04 0.99", "S 0.00 0.01 -1.73", "Ta -3.36 3.88 0.02", "S -1.77 2.88 1.64", "S -1.66 2.87 -1.49", "Ta 0.01 -1.90 -0.07", "S 1.63 -2.84 1.53", "S 1.65 -2.89 -1.60", "Ta 1.63 0.85 -0.04", "S 3.30 -0.02 1.56", "S 3.36 0.01 -1.60", "Ta -0.01 3.89 0.08", "S 1.77 2.87 1.64", "S 1.66 2.87 -1.47", "S 0.00 5.77 1.62", "S 0.00 5.73 -1.55", "Ta 3.29 -1.90 -0.03", "Ta 4.98 0.95 0.01", "Ta 3.38 3.88 0.03", "S -3.29 -0.02 1.56", "S -3.35 0.01 -1.61", "S -1.63 -2.84 1.53", "S -1.66 -2.89 -1.59"], "landing_from_below": ["Ni -0.03 1.93 -1.88", "Ta -1.65 0.83 -0.10", "O 0.00 0.07 0.85", "S 0.01 -0.20 -1.91", "Ta -3.35 3.87 0.05", "S -1.60 2.80 1.46", "S -1.84 2.97 -1.65", "Ta 0.00 -1.83 -0.02", "S 1.63 -2.81 1.57", "S 1.65 -2.93 -1.52", "Ta 1.66 0.83 -0.10", "S 3.26 0.02 1.56", "S 3.37 0.00 -1.62", "Ta 0.03 3.89 -0.07", "S 1.61 2.79 1.47", "S 1.83 2.94 -1.66", "S 0.00 5.75 1.57", "S 0.01 5.80 -1.60", "Ta 3.30 -1.88 -0.01", "Ta 4.98 0.94 0.03", "Ta 3.33 3.88 0.06", "S -3.26 0.02 1.56", "S -3.36 0.00 -1.61", "S -1.62 -2.81 1.57", "S -1.65 -2.93 -1.52"], "top_of_the_path": ["Ni 0.62 2.63 0.37", "Ta -1.85 1.16 -0.52", "O 0.38 -0.54 1.81", "S 0.19 0.08 -0.99", "Ta -3.44 3.90 -0.32", "S -1.48 2.99 1.00", "S -2.06 2.88 -2.28", "Ta 0.07 -2.01 0.37", "S 1.74 -3.13 1.78", "S 1.62 -2.78 -1.38", "Ta 1.73 0.46 1.06", "S 3.74 -0.28 2.07", "S 3.20 0.09 -0.99", "Ta -0.51 4.25 -1.13", "S 1.93 2.64 2.09", "S 1.54 3.10 -1.55", "S -0.01 5.60 1.00", "S 0.01 6.28 -2.11", "Ta 3.32 -2.04 0.24", "Ta 5.09 0.95 0.26", "Ta 3.16 3.74 0.19", "S -3.09 0.15 1.33", "S -3.45 -0.05 -1.80", "S -1.77 -2.87 1.70", "S -1.56 -2.80 -1.42"]}, "run_times": ["relaxation with rev-vdW-DF2 in our DFT code (3 atoms): 9 s on 8 vCPUs (AMD EPYC).", "starting structures, relaxed by the learned potential PET-MAD-S 1.6 (48 atoms): 43 s on 4 vCPUs (AMD EPYC).", "rev-vdW-DF2 relaxations in our DFT code, with searches for lower electronic states, 13 runs (48 to 49 atoms): 152 to 506 s each on 16 vCPUs (AMD EPYC).", "a search for resting places and paths, by the learned potential PET-MAD-S 1.6 (49 atoms): 1,165 s on 8 vCPUs (AMD EPYC).", "rev-vdW-DF2 climbing elastic band in our DFT code, with a search for lower electronic states at its top, 3 runs (49 atoms): 824 to 1,469 s each on 16 vCPUs (AMD EPYC).", "single points in our DFT code, with searches for lower electronic states, by rev-vdW-DF2, r²SCAN+rVV10, RPBE, 5 runs (1 to 49 atoms): 543 to 2,804 s each on 16 vCPUs (AMD EPYC).", "single points in our DFT code, with searches for lower electronic states, by rev-vdW-DF2 (48 atoms): 186 s on 16 vCPUs (AMD EPYC).", "rev-vdW-DF2 relaxation of the solid metal in our DFT code (1 atoms): 19 s on 8 vCPUs (AMD EPYC)."]}